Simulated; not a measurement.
{"formula": "CrFe2AlC", "space_group": "P4/mmm", "property": "a calculation that gave no result", "of": {"calculation": "magnetocrystalline anisotropy", "settings": {"functional": "r2SCAN", "self-consistent": false}}, "method": {"name": "magnetocrystalline anisotropy, for the crystal as relaxed in r²SCAN", "program": "dft"}, "notes": ["The remaining notes are on the crystal's structure and ground state.", "r²SCAN puts the magnetic metals Cr, Fe and Co too low in energy beside many of their compounds, so one that has been made can seem unstable, most of all where that element is among its competing phases.", "r²SCAN can give a metal moments that are too large, or that the real one lacks, and can choose the wrong order."], "structure": {"cell": {"a": 3.808, "c": 3.859}, "sites": [["Cr", "1a", 0, 0, 0], ["Fe", "2e", 0, 0.5, 0.5], ["Al", "1c", 0.5, 0.5, 0], ["C", "1b", 0, 0, 0.5]], "relaxed_in": "r²SCAN", "starting_structure": "a calculated one from the Alexandria database"}, "ground_state": {"method": "r²SCAN", "program": "dft", "energy_above_hull_meV_per_atom": 124, "magnetic_order": "ferrimagnetic"}, "notes_on_the_results": {"notes": ["The anisotropy is not settled, since the spins' response to spin–orbit coupling comes out unstable. An unstable response may be the method's fault, or the calculated collinear order may be no minimum."]}, "run_times": {"this_calculation": ["r²SCAN single point with force-theorem magnetic anisotropy, stopped by an error, 3 runs (10 atoms, 7×7×7 k-mesh, spin-polarised): 35 to 76 s each on 16 vCPUs (AMD EPYC), summing to 2.5 min."]}}